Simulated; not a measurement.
{"formula": "AgSO3F", "space_group": "P2_1", "property": "orbital make-up of the electronic states", "method": {"name": "r²SCAN, with Löwdin's projections of the states", "program": "our DFT code", "known_error": "In our tests on 61 crystals, our DFT code and VASP agreed within 0.05 eV on a centre and 1 point on a share nine times in ten, but another choice of orbitals often changes a share by 10 to 60% of itself, and typically moves a centre by 0.1 eV, or by 0.3 for an early metal's d and 0.7 for a metal's p."}, "notes": ["Our DFT code projects the states on free atoms' orbitals, made orthogonal by Löwdin's method, and our own script averages over energy, so counts and shares are approximate.", "A shell's centre is the mean energy of the middle 80% of its filled states, over all its element's atoms, and its marks are the means around their 10% and 90% points. Its count includes its share of the bonds, so a formally empty shell has one too.", "Energies are from the valence-band top, and states are counted down to −12 eV. A shell may have gaps between its marks, so its centre is a mean and needn't be a level. Weight in a distant band can pull a mark far out, and the centre too.", "The shares of the highest filled and the lowest empty state are means over any states that are degenerate with them. Those within 0.3 eV can differ, since a flatter band nearby can outweigh that state.", "The remaining notes are on the crystal's structure and ground state.", "r²SCAN puts Cu's and Ag's filled d levels too high, so such a compound's gap is typically 0.8 to 1.5 eV too narrow, and can close."], "caution": "Some of these results are doubtful; see the notes after them.", "structure": {"cell": {"a": 5.402, "b": 8.205, "c": 7.57, "beta": 94.94}, "sites": [["Ag", "2a", 0.2074, 0, 0.1942], ["Ag", "2a", 0.2076, 0.5253, 0.2227], ["S", "2a", 0.2742, 0.2844, 0.6511], ["S", "2a", 0.3231, 0.7619, 0.8228], ["O", "2a", 0.0593, 0.2676, 0.7523], ["O", "2a", 0.2156, 0.6151, 0.8896], ["O", "2a", 0.2201, 0.9144, 0.8791], ["O", "2a", 0.2632, 0.4164, 0.5261], ["O", "2a", 0.4067, 0.2599, 0.1705], ["O", "2a", 0.488, 0.7646, 0.2457], ["F", "2a", 0.2396, 0.7582, 0.6177], ["F", "2a", 0.2587, 0.1233, 0.5315]], "relaxed_in": "r²SCAN", "starting_structure": "a calculated one from the Materials Project"}, "values": {"filled_shells": {"Ag 4d": {"electrons_per_atom": 10.0, "centre_eV": -1.06, "lower_mark_eV": -2.4, "upper_mark_eV": -0.4}, "S 3p": {"electrons_per_atom": 1.3, "centre_eV": -7.45, "lower_mark_eV": -9.8, "upper_mark_eV": -3.9}, "O 2p": {"electrons_per_atom": 4.9, "centre_eV": -4.24, "lower_mark_eV": -7.9, "upper_mark_eV": -1.6}, "F 2p": {"electrons_per_atom": 5.4, "centre_eV": -6.2, "lower_mark_eV": -10.1, "upper_mark_eV": -3.6}}, "shares_within_0.3_eV_of_the_valence_band_top_percent": {"Ag 4d": 70, "O 2p": 27, "S 3p": 1, "F 2p": 1, "the rest": 2}, "shares_within_0.3_eV_of_the_conduction_band_bottom_percent": {"O 2p": 2, "F 2p": 1, "the rest": 96}, "shares_of_the_highest_filled_state_percent": {"Ag 4d": 67, "O 2p": 30, "F 2p": 1, "S 3p": 1, "the rest": 1}, "shares_of_the_lowest_empty_state_percent": {"F 2p": 1, "O 2p": 1, "the rest": 97}}, "ground_state": {"method": "r²SCAN", "program": "our DFT code", "energy_above_hull_meV_per_atom": 0, "magnetic_order": "none"}, "notes_on_the_results": {"notes": ["What a shell has below the lowest energy that is counted, as in the 2s bands of N, O and F, is left out, so its count can be short. That limit may run through a band here, so the marks and centres of F 2p may depend on it.", "The rest of the states lies in shells that aren't named, such as most elements' outer s, or in no orbital, as between the atoms. At the conduction-band bottom it is so large that the named shells are a poor description. Most metals' empty p shells aren't projected on, so their neighbours' counts and shares take in part of that weight."]}, "run_times": {"this_property": ["Our DFT code, r²SCAN single point with density of states (24 atoms, 60 k-points, 616-point k-mesh for the density of states): 82 s on 16 vCPUs (AMD EPYC)."]}}